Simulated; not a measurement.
{"formula": "Ag2AlBSe4", "space_group": "I-4", "property": "point defect", "of": {"defect": "Be on B's site"}, "method": {"name": "r²SCAN supercell at one k-point, searched from several starting structures in PBEsol, corrected for its size, and set against HSE06's band edges", "program": "VASP 6.6.1, with our DFT code for the band edges and the permittivity, and pydefect 0.10.1 for the correction", "known_error": "Twenty-four acceptors' levels were 0.26 eV from measured ones on average, and mostly too deep; formation energies were 0.5 eV off for Schottky and Frenkel pairs, nearly all in halides, and a like calculation of neutral oxygen vacancies was 0.8 eV off."}, "notes": ["Charges from +1 to −1 were calculated, in a supercell of 48 atoms whose images lie 10.6 Å apart. There, at one mean-value k-point, away from Γ, VASP relaxed eight defect structures with PBEsol, and then, with r²SCAN, the best at each charge that the defect held. A relaxation stops, often at its first step in the second functional, once it is predicted to gain under 4 meV more in the first or 8 meV in the second, and that gain is counted. One that runs out of steps may have up to 50 meV left. The size correction (after Kumagai and Oba) uses a static permittivity of 8.7 to 9.8 by axis.", "Only the nearest neighbours are listed, so longer bonds may be left out.", "The remaining notes are on the crystal's structure and ground state.", "r²SCAN puts Cu's and Ag's filled d levels too high, so such a compound's gap is typically 0.6 to 1.1 eV too narrow, and can close."], "caution": "Some of these results are doubtful; see the notes after them.", "structure": {"cell": {"a": 5.87, "c": 10.145}, "sites": [["Ag", "2a", 0, 0, 0], ["Ag", "2c", 0, 0.5, 0.25], ["Al", "2b", 0, 0, 0.5], ["B", "2d", 0, 0.5, 0.75], ["Se", "8g", 0.191, 0.2773, 0.635]], "relaxed_in": "r²SCAN", "starting_structure": "a calculated one from the Alexandria database"}, "values": {"host_band_gap_eV": 2.36, "stable_charges": [0, -1], "transition_levels": [{"charges": "0/-1", "above_valence_band_eV": 0.12, "below_conduction_band_eV": 2.24, "kind": "shallow acceptor"}], "formation_energy_with_fermi_level_at_valence_band_top_eV": {"0": 0.74, "-1": 0.86}, "formation_energy_with_fermi_level_in_mid_gap_eV": -0.32, "growth_for_these_energies": {"favours_the_defect": "most", "chemical_potentials_from_elements_at_0_K_eV": {"Be": -1.77, "B": -0.37}, "in_equilibrium_with": ["the phases into which the crystal would decompose, in its place", "solid BSe from our own calculations", "solid BeSe from the Materials Project"]}}, "ground_state": {"method": "r²SCAN", "program": "our DFT code", "energy_above_hull_meV_per_atom": 37, "magnetic_order": "none"}, "notes_on_the_results": {"notes": ["Aligned by the mean electrostatic potential, HSE06's valence-band top lies 0.41 eV below r²SCAN's, and its conduction-band bottom 0.17 eV above r²SCAN's, whose gap is 1.78 eV with the supercell's settings. Unless it is said below, a deep level stays put while those edges move, so its depth changes by that edge's shift.", "The level (0/−1) is shallow: no deeper state of its hole was found by a search that began in PBEsol, and a hydrogen-like model with a calculated band mass of 0.82 free-electron masses binds it by roughly 0.12 eV.", "At a charge of −1, it has 4 Se at 2.21 Å, where B had 4 Se at 2.08 Å.", "These energies put the crystal 37 meV per atom above its competing phases of other formulas, so it is taken as level with them, which narrows the chemical potentials' range or fixes them.", "With the Fermi level less than 1.50 eV below the conduction-band bottom its energy is below zero, so it would form until it had pushed the Fermi level back."]}, "run_times": {"this_property": ["Our DFT code, r²SCAN single point (8 atoms, 4×4×4 k-mesh): 5 s on 4 vCPUs (AMD EPYC 9R45).", "Our DFT code, HSE06 single point with band energies (8 atoms, 4×4×4 k-mesh, bands at 1 k-point): 47 s on 16 vCPUs (AMD EPYC).", "Our DFT code, r²SCAN single point with band energies (8 atoms, 5×5×5 k-mesh, bands at 4 k-points): 10 s on 4 vCPUs (AMD EPYC).", "Our DFT code, r²SCAN DFPT Γ-point phonons, permittivity and Born charges with their ground state (8 atoms, 5×5×5 k-mesh, further k-points of its own for the field's response): 48 s on 16 vCPUs (AMD EPYC).", "pydefect, finite-size charge corrections, 7 runs: 2 to 3 s each on 4 vCPUs (AMD EPYC), summing to 20 s.", "Its runs, timed or not, include those on the perfect crystal, and any on an element, but not those behind its hull of competing phases."]}}